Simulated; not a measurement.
{"formula": "PdCuAl3", "space_group": "P3m1", "property": "relaxed structure and formation energy", "method": {"name": "r²SCAN", "program": "dft", "known_error": "On alloys and other crystals with few anions or none in our tests, it missed measured formation enthalpies by 0.05 eV per atom and volumes by 1.5% on average. Its competing phases and elements may have used one too. Put on one zero, their energies agreed within 0.13 meV per atom in nine of ten, but about one magnetic run in fifty ended in another state."}, "notes": ["A learned potential took the relaxation's first steps, and DFT finished it. No distortion of lower symmetry was looked for, except any that an order of spins or orbitals brings, so the crystal may be unstable against one.", "The hull is built from a list of measured and predicted phases of these elements, in the same method. Most of those were relaxed by a learned potential and then loosely by DFT, which in a few left the potential's cell as it was.", "In our tests the cohesive energies of 22 transition metals missed by 0.4 eV per atom on average, and a compound carries its elements' errors in proportion.", "The states at the Fermi level are averaged over about 0.1 eV.", "A label such as Al1 counts that element's sites, in the structure's order.", "The formation energy is relative to fcc Pd (ferromagnetic in r²SCAN, unlike the real metal; the moments lower that metal by about 10 meV per Pd atom), fcc Cu and fcc Al.", "Our list of phases has no other structure of this formula, so none was compared."], "structure": {"cell": {"a": 4.185, "c": 5.038}, "sites": [["Pd", "1a", 0, 0, 0], ["Cu", "1b", "1/3", "2/3", 0.3054], ["Al", "1a", 0, 0, 0.5045], ["Al", "1b", "1/3", "2/3", 0.7935], ["Al", "1c", "2/3", "1/3", 0.1491]], "relaxed_in": "r²SCAN", "before_relaxation": {"source": "a guess, made by putting other elements into another crystal's structure, and relaxing or resizing it with learned potentials", "space_group": "P3m1", "cell": {"a": 4.189, "c": 5.026}, "sites": [["Pd", "1a", 0, 0, 0], ["Cu", "1b", "1/3", "2/3", 0.298], ["Al", "1a", 0, 0, 0.502], ["Al", "1b", "1/3", "2/3", 0.7864], ["Al", "1c", "2/3", "1/3", 0.1395]]}}, "values": {"formation_energy_eV_per_atom": -0.519, "energy_above_hull_meV_per_atom": 0, "cohesive_energy_eV_per_atom": 4.27, "band_gap_eV": 0.0, "states_at_fermi_level_per_eV_per_atom": 0.18, "unenhanced_sommerfeld_coefficient_mJ_per_K2_per_mol_of_atoms": 0.43, "density_g_per_cm3": 5.45, "volume_Å3_per_atom": 15.29, "magnetic_order": "none", "dimensions_of_bonding": 3, "is_polar": true, "nearest_neighbours_Å": {"Cu–Al": 2.46, "Pd–Al": 2.5}, "neighbours": {"Pd": "8 Al at 2.50 to 2.63 Å and 3 Cu at 2.86 Å", "Cu": "8 Al at 2.46 to 2.62 Å and 3 Pd at 2.86 Å", "Al1": "2 Pd at 2.50 and 2.54 Å, 3 Cu at 2.62 Å and 6 Al (3 at 2.82 and 3 at 3.01 Å)", "Al2": "2 Cu at 2.46 and 2.58 Å, 3 Pd at 2.63 Å and 6 Al (3 at 2.82 and 3 at 3.01 Å)", "Al3": "3 Pd at 2.53 Å, 3 Cu at 2.54 Å and 6 Al at 3.01 Å"}, "lowest_mixture_of_other_formulas": [{"formula": "Pd2Al3", "space_group": "P-3m1", "share_of_atoms": 0.5, "formation_energy_eV_per_atom": -0.804, "structure_is_from": "the Materials Project"}, {"formula": "CuAl2", "space_group": "Fm-3m", "share_of_atoms": 0.3, "formation_energy_eV_per_atom": -0.211, "structure_is_from": "the Materials Project"}, {"formula": "CuAl", "space_group": "C2/m", "share_of_atoms": 0.2, "formation_energy_eV_per_atom": -0.238, "structure_is_from": "the Materials Project"}], "energy_above_that_mixture_meV_per_atom": -6}, "notes_on_the_results": {"notes": ["The relaxed crystal is itself among the listed phases, one built by analogy with a form of PdPtAl₃.", "No lower state came from starting with parallel spins."]}, "run_times": {"relaxation_and_ground_state": ["The learned potential PET-MAD, first guess at the structure, which DFT may not use (5 atoms): 10 s on 4 vCPUs (AMD EPYC).", "r²SCAN single point, 5 runs (5 atoms): from 6 s (144 k-points, spin-polarised) to 11 s (1,152 k-points) on 4 vCPUs (AMD EPYC), summing to 41 s.", "r²SCAN relaxation (5 atoms, 486 k-points, 5 steps): 12 s on 4 vCPUs (AMD EPYC).", "r²SCAN single point with band energies (5 atoms, 800 k-points, bands at 330 k-points): 16 s on 4 vCPUs (AMD EPYC).", "Together these used 5.3 vCPU-minutes."]}}